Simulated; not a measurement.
{"formula": "C8H9NO5S", "space_group": "P-1", "property": "effective masses", "method": {"name": "r²SCAN+rVV10 without spin–orbit coupling or phonons, as the bare bands' conductivity masses, averaged over each edge's carriers at 300 K", "program": "The DFT code and BoltzTraP2 26.3.1"}, "notes": ["A carrier's mass is the harmonic mean over directions.", "The distance to the next band is the least at one k-point, among the states within 0.1 eV of the edge.", "Coordinates of k are in the reciprocal axes of the conventional cell.", "The remaining notes are on the crystal's structure and ground state.", "In a crystal of molecules, the gap in r²SCAN+rVV10 was typically 35 to 45% narrower than by G₀W₀ in our tests."], "caution": "Some of these results are doubtful; see the notes after them.", "structure": {"cell": {"a": 6.933, "b": 7.14, "c": 10.665, "alpha": 78.75, "beta": 72.75, "gamma": 63.72}, "sites": [["C", "2i", 0.0448, 0.2459, 0.3658], ["C", "2i", 0.1317, 0.4086, 0.1535], ["C", "2i", 0.121, 0.5614, 0.5934], ["C", "2i", 0.144, 0.3838, 0.6833], ["C", "2i", 0.1747, 0.2295, 0.2381], ["C", "2i", 0.196, 0.9769, 0.7586], ["C", "2i", 0.2478, 0.9294, 0.8916], ["C", "2i", 0.271, 0.5424, 0.4605], ["H", "2i", 0.017, 0.0577, 0.7702], ["H", "2i", 0.0704, 0.1088, 0.4345], ["H", "2i", 0.1069, 0.227, 0.9033], ["H", "2i", 0.2208, 0.4051, 0.0508], ["H", "2i", 0.2591, 0.8308, 0.713], ["H", "2i", 0.3024, 0.0808, 0.2039], ["H", "2i", 0.3339, 0.6863, 0.2932], ["H", "2i", 0.42, 0.7041, 0.0832], ["H", "2i", 0.4468, 0.5074, 0.8522], ["O", "2i", 0.1867, 0.0866, 0.9601], ["O", "2i", 0.2223, 0.7169, 0.3831], ["O", "2i", 0.3415, 0.7474, 0.935], ["O", "2i", 0.4281, 0.3774, 0.427], ["O", "2i", 0.4906, 0.643, 0.1578], ["N", "2i", 0.0219, 0.404, 0.8078], ["S", "2i", 0.3248, 0.1304, 0.6363]], "relaxed_in": "r²SCAN+rVV10", "starting_structure": "a measured one from the Crystallography Open Database"}, "values": {"electron_mass_mₑ": 2.8, "electron_masses_by_direction_mₑ": {"at 13° from the normal to the bc plane": 1.7, "at 9° from c": 3.6, "at 16° from b": 4.5}, "electron_density_of_states_mass_mₑ": 2.5, "effective_density_of_conduction_states_at_300_K_per_cm3": 1e+20, "conduction_bottom_at": "zone-boundary point k = (0.5, 0.5, 0)", "distance_to_the_next_conduction_band_eV": 0.44, "hole_mass_mₑ": 4.2, "hole_masses_by_direction_mₑ": {"at 14° from the normal to the ac plane": 1.9, "at 27° from a": 9.1, "at 15° from c": 13}, "hole_density_of_states_mass_mₑ": 5.6, "effective_density_of_valence_states_at_300_K_per_cm3": 3.3e+20, "valence_top_at": "zone-boundary point k = (0.5, 0.5, 0)", "distance_to_the_next_valence_band_eV": 0.02}, "ground_state": {"method": "r²SCAN+rVV10", "program": "dft", "energy_above_hull_meV_per_atom": 174, "magnetic_order": "none"}, "notes_on_the_results": {"notes": ["The remaining notes are on the crystal's structure and ground state.", "Its volume ends 8% smaller than in the measured structure from which it began. The calculation leaves out thermal and zero-point expansion."], "on_the_method": {"known_error": "We have no test on crystals of molecules or on bands as narrow as its holes', whose masses depend strongly on the functional, and whose real carriers often hop as small polarons."}}, "run_times": {"this_property": ["r²SCAN+rVV10 single point with band energies, 6 runs (48 atoms, 24 k-points): from 7 s (bands at 62 k-points) to 74 s (bands at 262 k-points) on 16 vCPUs, summing to 4.2 min.", "BoltzTraP2, band interpolation and Boltzmann transport (48 atoms, 4 bands, 577 irreducible k-points): 4 s on 4 vCPUs (AMD EPYC).", "Together these used 68 vCPU-minutes."]}}